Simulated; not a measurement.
{"reaction": "[Fe(NO₃)(H₂O)₅]⁺ + NO₃⁻ ⇌ [Fe(NO₃)₂(H₂O)₃] + 2 H₂O", "what": "Binding of NO₃⁻, to give Fe(II) with 2 × nitrate, at a net charge of 0", "ligand": {"name": "nitrate", "as_a_neutral_molecule": "HNO₃", "SMILES_without_its_movable_protons,_and_with_its_donors_numbered": "[O-:1][N+]([O-:2])=[O:3]"}, "about": "An equilibrium in water at 25 °C and infinite dilution, of the sort that decides what wet etches, cleans and polishes dissolve and keep in solution. A complex here has one central atom, and is given in its lowest form found, with whatever number of bound waters that has. Ions and ligands are crossed to fill series, so many of these species would really precipitate, polymerise or react further, or form too slowly to be seen, and none of that is considered.", "series": ["Binding of NO₃⁻, to give M(II) with 2 × nitrate, at a net charge of 0", "Binding of L, with a charge of −1, to give Fe(II) with 2 × L, at a net charge of 0", "Binding of NO₃⁻, to give Fe(II) with n × nitrate, at a net charge of +2 − n"], "method": {"solvent": "There are two models of the water, both inside a continuum. The fuller one gives each solute 12 explicit outer waters, beyond any that are bound to its centre. The other has no outer waters. The continuum has no hydrogen bonds, and hydrates small or highly charged ions too weakly, so without outer waters a reaction that neutralises charge is often too favourable by many powers of ten.", "structures": "The learned potential OrbMol-v2, with a cheap continuum and corrections from DFT, searched the number of bound waters, the donors, the protons' places, the shape and the conformation. The lowest forms were then relaxed in B3LYP-D4 by PySCF, in C-PCM water with SMD's radii, with def2-SVP on H to F, def2-TZVP on heavier atoms (less the main groups' f functions), and diffuse functions on N, chalcogens and halogens. They were ranked by their free energy in ωB97M-V, the main method, less 8 kJ/mol for each bound water, which is our estimate of its gain from outer waters. The lowest was given outer waters, as were any close second and any likely form with one or two more bound waters, which may last only among outer ones. The lowest of those was then taken, by that method and the potential's vibrations, or by DFT's own where those were in doubt. It's used in every method. The model with no outer waters uses the form from which that cluster was begun, which needn't be its own lowest. Except under its clusters, a species is described below as it is with no outer waters.", "outer_waters": "The learned potential searched about 250 arrangements of the outer waters on that form, and B3LYP-D4 relaxed the whole of the likeliest cluster in which the solute keeps its protons and ligands. Its vibrations are from one-sided differences of DFT's forces, less the potential's estimate of their anharmonic error. A solute X has the chemical potential of X(H₂O)₁₂, less that of (H₂O)₁₂ at a twelfth of the liquid's concentration. One minimum so stands for the liquid's many arrangements. Bound waters may come off as it relaxes, which leaves more than 12 outer ones, and those further ones are subtracted at water's own chemical potential. The solute's conformation isn't searched again among the waters, so it may keep an inner hydrogen bond that they would really open. A free ligand, or an ion with only water's ligands, usually has the mean of two or three independent searches. Any CCSD(T) value with outer waters is ωB97M-V's, plus what CCSD(T) changes in the reaction without them, in which each proton is for this counted as H₃O⁺ less H₂O. There is none if a species has another form among the waters.", "free_energies": "All methods share the terms for nuclear motion: a rigid rotor with B3LYP-D4's unscaled harmonic vibrations, from differences of its forces, with Grimme's free-rotor entropy for modes under about 100 cm⁻¹. Small imaginary wavenumbers, which waters' nearly free turns often give, count as real. The terms include the spin's multiplicity and the symmetry number, which for a complex and its clusters is that of its donors on the nearest ideal polyhedron, halved if it's chiral and its ligand isn't. A linear complex has the whole molecule's, if that is larger. Other forms, conformers and orbital degeneracy aren't counted. Solutes are at 1 mol/L, and water is the pure liquid.", "energies": "Final energies are single points by PySCF, in the def2-TZVPD basis with density fitting, in SMD's continuum of water at 25 °C, with SMD18's radii for Br and I and at least 2 Å for each metal. Elements past Kr have def2's scalar-relativistic core potentials, and there is no other relativity, no spin–orbit coupling and no counterpoise correction. The second continuum is C-PCM, with 1.2 times the van der Waals radii (1.32 Å for H, and at least 2.4 Å for metals) and no surface tensions. The values in a vacuum are on the same structures. There most ions with two or more negative charges don't bind their last electrons, which only the basis holds in. Open shells are unrestricted. Several fillings of the centre's open shell were tried where its levels lie close.", "water": "With outer waters, a water molecule's chemical potential is the step from (H₂O)₁₂ to (H₂O)₁₃, by the means of about 16 searches of each. Without them, it's that of one molecule in the continuum, at 55.34 mol/L.", "properties": "Charges, spins and Wiberg's bond orders are of ωB97M-V's orbitals in SMD, in intrinsic atomic orbitals that are built on the free atoms' Hartree–Fock orbitals. The frontier levels are that calculation's too, where the lowest empty one is often a diffuse state, and the dipole is about the centre of mass.", "tests": "Of 464 species that were searched again with twice the starts, 13 came out over 14 kJ/mol lower with outer waters, which is 2.5 powers of ten in a constant, and 13 as much higher. The largest fall was 25 kJ/mol. Of 925 searches of outer waters on ions that had several, 1 ended over 25 kJ/mol above their middle one, or the lower of two. Such a stray is left out, but wouldn't be noticed in a complex with a ligand, which nearly always has only one. In 189 reactions with no outer waters, ωB97M-V/def2-QZVPPD was 2.9 kJ/mol from the main method on average (4.2% of their free energies' mean size). In 189 reactions with no outer waters, ωB97M-V by Psi4 was 0.9 kJ/mol from the main method on average (1.3% of their free energies' mean size).", "runs": "The runs below include those on rival forms, whose warnings needn't apply to the forms that are used."}, "results": [{"model": "with 12 outer waters", "equation": "[Fe(NO₃)(H₂O)₅]⁺ + NO₃⁻ ⇌ [Fe(NO₃)₂(H₂O)₃] + 2 H₂O", "known_error": "Against 553 binding constants that were measured, or follow from measured constants, ωB97M-V's values with 12 outer waters were 2.5 powers of ten off on average (50% of their mean size), with a mean error of +1.8. The other methods' average misses were: PBE0-D3(BJ) 3.3, r²SCAN-D4 2.9, CCSD(T) 2.5 (on 131). Between like-charged cases that differ only in the ion or the ligand, the 2741 changes were off by 67% of their measured mean size, and 92% of the 1754 of a power of ten or more had the right sign. Within one oxidation state, the 2708 changes were off by 67% of their measured mean size, and 92% of the 1736 of a power of ten or more had the right sign. The check of ωB97M-V, whose marks were 2 powers of ten, 50% and 85%, was missed. For the 270 with a ligand that we class, like this one, as binding by one donor, the mean error was +0.3, with a standard deviation of 1.9. For the 47 with this case's charges, the mean error was +0.0, with a standard deviation of 2.1. For the 8 with this ion, the mean error was +4.6, with a standard deviation of 3.8. For the 27 with this ligand, the mean error was +0.6, with a standard deviation of 1.5.", "scatter": "Independent searches of one solute's outer waters scatter by about 6 kJ/mol, which here is a standard deviation of about 1.5 in the value.", "log₁₀ K of binding": {"ωB97M-V": 2.6, "PBE0-D3(BJ)": 3.5, "r²SCAN-D4": 4.8}, "agreement": "The 3 methods agree in sign, and span 2.2, or 85% of ωB97M-V's value. They share the structures and the model of the water, whose errors aren't in that spread."}, {"model": "with no outer waters", "equation": "[Fe(NO₃)(H₂O)₅]⁺ + NO₃⁻ ⇌ [Fe(NO₃)₂(H₂O)₃] + 2 H₂O", "known_error": "Against 553 binding constants that were measured, or follow from measured constants, ωB97M-V's values with no outer waters were 9.3 powers of ten off on average (185% of their mean size), with a mean error of +9.3. The other methods' average misses were: PBE0-D3(BJ) 10.0, r²SCAN-D4 10.1, LC-ωPBE-D3(BJ) 10.4, CCSD(T) 9.1 (on 188). Between like-charged cases that differ only in the ion or the ligand, the 2741 changes were off by 121% of their measured mean size, and 93% of the 1754 of a power of ten or more had the right sign. Within one oxidation state, the 2708 changes were off by 120% of their measured mean size, and 93% of the 1736 of a power of ten or more had the right sign. The check of ωB97M-V, whose marks were 2 powers of ten, 50% and 85%, was missed. For the 270 with a ligand that we class, like this one, as binding by one donor, the mean error was +6.9, with a standard deviation of 5.1. For the 47 with this case's charges, the mean error was +7.4, with a standard deviation of 4.2. For the 8 with this ion, the mean error was +8.9, with a standard deviation of 8.7. For the 27 with this ligand, the mean error was +2.0, with a standard deviation of 1.7.", "log₁₀ K of binding": {"ωB97M-V": 2.8, "PBE0-D3(BJ)": 2.1, "r²SCAN-D4": 4.3, "LC-ωPBE-D3(BJ)": 2.7}, "agreement": "The 4 methods agree in sign, and span 2.2, or 79% of ωB97M-V's value. They share the structures and the model of the water, whose errors aren't in that spread.", "in_another_continuum": {"ωB97M-V in C-PCM": 4.6}}], "free_energy's_parts_kJ_per_mol": {"ωB97M-V energy in a vacuum": -443.2, "ωB97M-V SMD solvation": 444.4, "B3LYP-D4 nuclear motion, with spin and symmetry": -17.3, "total with no outer waters": -16.0, "ωB97M-V change to the model with outer waters": 1.3, "total with 12 outer waters": -14.8}, "species": [{"species": "[Fe(NO₃)(H₂O)₅]⁺", "spin": "quintet", "spins_tried": ["quintet"], "ωB97M-V_⟨S²⟩": 6.006, "coordination_number": 6, "shape": "octahedral", "opposite_each_other": ["H₂O and H₂O", "H₂O and H₂O", "H₂O and O of NO₃"], "bonds_to_the_centre": [{"donor": "O of NO₃", "B3LYP-D4_lengths_Å": [2.176], "ωB97M-V_bond_orders": [0.16]}, {"donor": "H₂O", "B3LYP-D4_lengths_Å": [2.137, 2.146, 2.15, 2.151, 2.154], "ωB97M-V_bond_orders": [0.17, 0.17, 0.16, 0.16, 0.15]}], "ωB97M-V_charges_e": {"Fe": 1.44, "NO₃": -0.84, "H₂O, on average": 0.08}, "ωB97M-V_spin_on_the_centre": 3.79, "most_positive_proton": {"on": "O", "ωB97M-V_charge_e": 0.438, "B3LYP-D4_bond_length_Å": 0.971}, "ωB97M-V_levels_eV": {"highest filled": -8.914, "lowest empty": 0.409}, "ωB97M-V_dipole_D": 20.51, "ωB97M-V_SMD_solvation_energy_kJ_per_mol": -405.7, "B3LYP-D4_zero_point_energy_kJ_per_mol": 360.5, "symmetry_number": 4, "searched": {"relaxations by the learned potential": 528, "constitutions ranked by DFT": 32, "forms that DFT began to relax": 11}, "other_forms": [{"form": "[Fe(NO₃)(H₂O)₄]⁺", "spin": "quintet", "shape": "octahedral", "donors": {"O of NO₃": 2, "H₂O": 4}, "free_energy_above_it_with_no_outer_waters_kJ_per_mol": {"ωB97M-V": 6.5, "PBE0-D3(BJ)": 7.4, "r²SCAN-D4": 8.4, "LC-ωPBE-D3(BJ)": 4.4}}], "its_clusters_with_outer_waters": [{"hydrogen_bonds_given_to_the_outer_waters": 9, "hydrogen_bonds_taken_from_them": 5, "ωB97M-V_charge_on_them_e": 0.36, "B3LYP-D4_bonds_to_the_centre_Å": {"O of NO₃": [2.203], "H₂O": [2.114, 2.125, 2.175, 2.18, 2.188]}, "ωB97M-V_chemical_potential_less_that_with_no_outer_waters_kJ_per_mol": -4.8}]}, {"species": "NO₃⁻", "spin": "singlet", "ωB97M-V_most_negative_donor's_charge_e": -0.6, "ωB97M-V_levels_eV": {"highest filled": -9.76, "lowest empty": 1.329}, "ωB97M-V_dipole_D": 0.0, "ωB97M-V_SMD_solvation_energy_kJ_per_mol": -255.6, "B3LYP-D4_zero_point_energy_kJ_per_mol": 36.6, "symmetry_number": 6, "searched": {"relaxations by the learned potential": 132, "constitutions ranked by DFT": 1, "forms that DFT began to relax": 1}, "its_clusters_with_outer_waters": [{"hydrogen_bonds_given_to_the_outer_waters": 0, "hydrogen_bonds_taken_from_them": 5, "ωB97M-V_charge_on_them_e": -0.22, "ωB97M-V_chemical_potential_less_that_with_no_outer_waters_kJ_per_mol": 8.0}, {"hydrogen_bonds_given_to_the_outer_waters": 0, "hydrogen_bonds_taken_from_them": 5, "ωB97M-V_charge_on_them_e": -0.22, "ωB97M-V_chemical_potential_less_that_with_no_outer_waters_kJ_per_mol": 6.3}, {"hydrogen_bonds_given_to_the_outer_waters": 0, "hydrogen_bonds_taken_from_them": 6, "ωB97M-V_charge_on_them_e": -0.24, "ωB97M-V_chemical_potential_less_that_with_no_outer_waters_kJ_per_mol": 8.5}]}, {"species": "[Fe(NO₃)₂(H₂O)₃]", "spin": "quintet", "spins_tried": ["quintet"], "ωB97M-V_⟨S²⟩": 6.007, "coordination_number": 7, "shape": "pentagonal bipyramidal", "opposite_each_other": ["H₂O and H₂O", "O of NO₃ and O of NO₃"], "bonds_to_the_centre": [{"donor": "O of NO₃", "B3LYP-D4_lengths_Å": [2.223, 2.224, 2.315, 2.318], "ωB97M-V_bond_orders": [0.15, 0.14, 0.11, 0.11]}, {"donor": "H₂O", "B3LYP-D4_lengths_Å": [2.137, 2.15, 2.151], "ωB97M-V_bond_orders": [0.17, 0.16, 0.16]}], "ωB97M-V_charges_e": {"Fe": 1.42, "NO₃, on average": -0.85, "H₂O, on average": 0.09}, "ωB97M-V_spin_on_the_centre": 3.78, "most_positive_proton": {"on": "O", "ωB97M-V_charge_e": 0.437, "B3LYP-D4_bond_length_Å": 0.972}, "ωB97M-V_levels_eV": {"highest filled": -8.827, "lowest empty": 0.495}, "ωB97M-V_dipole_D": 13.19, "ωB97M-V_SMD_solvation_energy_kJ_per_mol": -155.2, "B3LYP-D4_zero_point_energy_kJ_per_mol": 272.9, "symmetry_number": 2, "searched": {"relaxations by the learned potential": 264, "constitutions ranked by DFT": 23, "forms that DFT began to relax": 9}, "other_forms": [{"form": "[Fe(NO₃)₂(H₂O)₄]", "spin": "quintet", "shape": "octahedral", "donors": {"O of NO₃": 2, "H₂O": 4}, "free_energy_above_it_with_no_outer_waters_kJ_per_mol": {"ωB97M-V": 14.6, "PBE0-D3(BJ)": 11.1, "r²SCAN-D4": 15.7, "LC-ωPBE-D3(BJ)": 16.8}}, {"form": "[Fe(NO₃)₂(H₂O)₂]", "spin": "quintet", "shape": "octahedral", "donors": {"O of NO₃": 4, "H₂O": 2}, "free_energy_above_it_with_no_outer_waters_kJ_per_mol": {"ωB97M-V": 20.1, "PBE0-D3(BJ)": 14.6, "r²SCAN-D4": 20.7, "LC-ωPBE-D3(BJ)": 14.3}}], "B3LYP-D4_harmonic_wavenumbers_cm⁻¹": "40 50 60 60 70 79 85 100 111 118 127 131 134 134 158 180 196 247 276 304 324 337 357 407 518 537 578 718 721 761 764 824 824 1099 1101 1315 1330 1494 1502 1576 1577 1578 3746 3754 3755 3820 3830 3831", "B3LYP-D4_atoms_Å": "Fe 0.000 0.000 0.000; O 2.194 -0.605 -0.442; N 2.610 0.551 -0.158; O 1.724 1.390 0.191; O 3.797 0.853 -0.212; O -2.297 -0.019 0.290; N -2.305 1.195 0.629; O -1.176 1.774 0.647; O -3.337 1.788 0.924; O -0.357 -2.044 -0.513; O -0.239 0.654 -2.034; O 0.267 -0.513 2.072; H 0.299 -2.451 -1.102; H -1.222 -2.230 -0.914; H -1.115 0.537 -2.436; H 0.397 0.315 -2.684; H -0.496 -0.905 2.526; H 1.022 -1.083 2.289", "forms_compared_with_outer_waters": {"about": "Each is from its own search, and as DFT left it. Their free energies are by ωB97M-V and the learned potential's vibrations, and are unsure by about 10 kJ/mol. ", "forms": [{"form": "[Fe(NO₃)₂(H₂O)₃]", "spin": "quintet", "shape": "pentagonal bipyramidal", "donors": {"O of NO₃": 4, "H₂O": 3}, "free_energy_kJ_per_mol": 0}, {"form": "[Fe(NO₃)₂(H₂O)₄]", "spin": "quintet", "shape": "octahedral", "donors": {"O of NO₃": 2, "H₂O": 4}, "free_energy_kJ_per_mol": 7}]}, "its_clusters_with_outer_waters": [{"hydrogen_bonds_given_to_the_outer_waters": 6, "hydrogen_bonds_taken_from_them": 6, "ωB97M-V_charge_on_them_e": 0.21, "B3LYP-D4_bonds_to_the_centre_Å": {"O of NO₃": [2.246, 2.277, 2.35, 2.365], "H₂O": [2.108, 2.129, 2.146]}, "ωB97M-V_chemical_potential_less_that_with_no_outer_waters_kJ_per_mol": -14.0}], "the_first_cluster's_B3LYP-D4_atoms_Å": "Fe 0.000 0.000 0.000; O 2.237 -0.763 -0.099; N 2.680 0.424 -0.056; O 1.805 1.335 -0.059; O 3.877 0.670 -0.017; O -2.308 0.400 0.184; N -2.138 1.645 0.248; O -0.963 2.062 0.084; O -3.072 2.418 0.485; O -0.496 -2.049 0.009; O -0.206 -0.052 -2.136; O 0.057 0.069 2.127; H -1.151 -2.240 -0.703; H -0.862 -2.408 0.860; H -0.952 -0.660 -2.340; H 0.591 -0.472 -2.545; H -0.848 -0.071 2.518; H 0.612 -0.650 2.539; O -2.123 0.649 5.768; H -1.224 0.961 5.951; H -2.608 1.444 5.422; O 2.104 -1.249 -2.967; H 1.981 -2.127 -3.361; H 2.382 -1.422 -2.049; O -3.563 2.646 4.591; H -2.925 3.145 4.023; H -4.044 2.083 3.948; O 1.228 -2.073 3.249; H 1.939 -2.423 2.661; H 0.426 -2.592 3.032; O -4.535 0.980 2.513; H -5.411 0.607 2.335; H -4.285 1.470 1.706; O -2.305 -0.512 3.290; H -3.114 -0.066 2.952; H -2.203 -0.188 4.219; O 3.277 -2.802 1.528; H 3.154 -3.651 1.076; H 3.048 -2.125 0.859; O -1.830 3.930 2.864; H -2.223 3.685 2.009; H -0.958 3.464 2.884; O -4.443 -0.908 -1.065; H -4.926 -1.498 -0.466; H -3.872 -0.367 -0.482; O -2.178 -2.013 -2.147; H -3.070 -1.708 -1.844; H -2.334 -2.693 -2.819; O -1.348 -2.895 2.431; H -1.829 -2.115 2.806; H -1.932 -3.660 2.541; O 0.598 2.624 3.017; H 0.462 1.705 2.685; H 1.236 3.016 2.402"}], "run_times": ["a search by a learned potential (OrbMol-v2, with a cheap continuum), with single points by B3LYP-D4 in C-PCM water in PySCF, 3 runs (3 to 20 atoms): 18 to 451 s each on 8 vCPUs (AMD EPYC).", "relaxation of the likeliest forms by B3LYP-D4 in C-PCM water, in PySCF, 2 runs (20 atoms): 579 to 2,080 s each on 8 vCPUs (AMD EPYC).", "a search by a learned potential (OrbMol-v2, with a cheap continuum), with single points and forces by B3LYP-D4 in C-PCM water in PySCF, 2 runs (23 atoms): 742 to 814 s each on 8 vCPUs (AMD EPYC).", "relaxation of the likeliest forms by B3LYP-D4 in C-PCM water, in PySCF, 2 runs (21 to 23 atoms): 209 to 2,588 s each on 16 vCPUs (AMD EPYC).", "relaxation of the likeliest forms by B3LYP-D4 in C-PCM water, in PySCF, 2 runs (3 to 4 atoms): 17 to 21 s each on 4 vCPUs (AMD EPYC).", "vibrations by B3LYP-D4 in C-PCM water, in PySCF, 2 runs (3 to 4 atoms): 5 to 14 s each on 4 vCPUs (AMD EPYC, Intel Xeon).", "def2-TZVPD single points in PySCF, in four functionals in SMD water, and in ωB97M-V also in C-PCM and a vacuum, 11 runs (3 to 23 atoms): 11 to 1,822 s each on 4 vCPUs (AMD EPYC, Intel Xeon).", "vibrations by B3LYP-D4 in C-PCM water, in PySCF, 5 runs (15 to 21 atoms): 294 to 1,078 s each on 16 vCPUs (AMD EPYC, Intel Xeon).", "a search of outer waters by a learned potential (OrbMol-v2, with a cheap continuum), 6 runs (40 to 57 atoms): 620 to 1,445 s each on 32 vCPUs (AMD EPYC).", "relaxation with outer waters by B3LYP-D4 in C-PCM water, in PySCF, 3 runs (54 to 57 atoms): 1,108 to 2,713 s each on 32 vCPUs (AMD EPYC, Intel Xeon).", "vibrations with outer waters by B3LYP-D4 in C-PCM water, in PySCF, 11 runs (40 to 56 atoms): 1,091 to 2,282 s each on 32 vCPUs (AMD EPYC, Intel Xeon).", "def2-TZVPD single points in PySCF, in three functionals in SMD water, 3 runs (54 to 57 atoms): 1,256 to 2,072 s each on 32 vCPUs (AMD EPYC, Intel Xeon).", "relaxation with outer waters by B3LYP-D4 in C-PCM water, in PySCF, 3 runs (40 atoms): 320 to 703 s each on 16 vCPUs (AMD EPYC, Intel Xeon).", "def2-TZVPD single points in PySCF, in three functionals in SMD water, 3 runs (40 atoms): 1,095 to 1,129 s each on 8 vCPUs (Intel Xeon).", "a search by a learned potential (OrbMol-v2, with a cheap continuum), with single points and forces by B3LYP-D4 in C-PCM water in PySCF (24 atoms): 975 s on 16 vCPUs (AMD EPYC)."]}